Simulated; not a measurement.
{"series": "A free film of a compound in the phase monoclinic (P2₁/c) with (100) faces, 6 layers of cations thick, at its crystal's own lattice, with 2 × (HF taken up) on each face of the cell", "what_changes": "the compound", "about": "These values are gathered from the members' own records, and the series may have further members that aren't given here. A pair of members is compared in the methods that have both. The methods disagree on it if two put it in opposite orders, each by more than any stated margin, and it's otherwise too close to tell if one is within that margin. Signs are counted likewise. A percentage is null where the mean size is within the margin. Agreement between methods doesn't show that they're right.", "quantities": [{"quantity": "the mean surface energy of its two faces, against free HF at 0 K, in J/m²", "methods_and_checks": ["Single points, in VASP unless another code is named, on r²SCAN+rVV10 structures that the learned potential PET-MAD searched, at 0 K with static nuclei. One-shot HSE06 is HSE06's energy and levels on r²SCAN+rVV10's orbitals, without self-consistency. It hasn't been checked against measurements. A search with twice the effort, from another seed, found a lower form, by over 0.02 J/m², in 3 of 34 films with an ending or moved ions that keep their phase. The largest gain was 0.09 J/m², or 8% of their mean surface energy. The records give the forms so found, but a film with no such start may have missed as much."], "members": [{"member": "HfO2", "note": "It lies on another cut of the crystal than the one that breaks the fewest bonds, on which it ended higher or left its phase. Like films may lie on either cut, and a difference between them can be mainly due to that. The bare film that its change counts from lies on another cut of the crystal, so that change includes rearranging the film from one cut to the other.", "r²SCAN+rVV10": -0.945, "r²SCAN": -1.051, "PBEsol": -0.896, "LDA": -1.108, "one-shot HSE06": -0.939, "HSE06": -0.943}, {"member": "ZrO2", "note": "It lies on another cut of the crystal than the one that breaks the fewest bonds, on which it ended higher or left its phase. Like films may lie on either cut, and a difference between them can be mainly due to that. The bare film that its change counts from lies on another cut of the crystal, so that change includes rearranging the film from one cut to the other.", "r²SCAN+rVV10": -0.936, "r²SCAN": -1.031, "PBEsol": -0.875, "LDA": -1.079, "one-shot HSE06": -0.926, "HSE06": -0.931}, {"member": "Hf0.5Zr0.5O2", "note": "It lies on another cut of the crystal than the one that breaks the fewest bonds, on which it ended higher or left its phase. Like films may lie on either cut, and a difference between them can be mainly due to that. The bare film that its change counts from lies on another cut of the crystal, so that change includes rearranging the film from one cut to the other.", "r²SCAN+rVV10": -0.942, "r²SCAN": -1.042, "PBEsol": -0.886, "LDA": -1.096, "one-shot HSE06": -0.933, "HSE06": -0.937}], "agreement": {"margin": 0.02, "all methods": {"on_each_member's_sign": {"agree": 3, "disagree": 0}, "on_each_pair's_order": {"agree": 0, "disagree": 0, "too_close_to_tell": 3}}, "r²SCAN against r²SCAN+rVV10": {"on_each_member's_sign": {"agree": 3, "disagree": 0}, "on_each_pair's_order": {"agree": 0, "disagree": 0, "too_close_to_tell": 3}, "mean_difference": -0.1, "mean_absolute_difference_as_percent_of_the_mean_size": 10.7, "mean_absolute_difference_in_changes_between_members_as_percent_of_their_mean_size": null}, "PBEsol against r²SCAN+rVV10": {"on_each_member's_sign": {"agree": 3, "disagree": 0}, "on_each_pair's_order": {"agree": 0, "disagree": 0, "too_close_to_tell": 3}, "mean_difference": 0.0553, "mean_absolute_difference_as_percent_of_the_mean_size": 5.9, "mean_absolute_difference_in_changes_between_members_as_percent_of_their_mean_size": null}, "LDA against r²SCAN+rVV10": {"on_each_member's_sign": {"agree": 3, "disagree": 0}, "on_each_pair's_order": {"agree": 0, "disagree": 0, "too_close_to_tell": 3}, "mean_difference": -0.153, "mean_absolute_difference_as_percent_of_the_mean_size": 16.3, "mean_absolute_difference_in_changes_between_members_as_percent_of_their_mean_size": null}, "one-shot HSE06 against r²SCAN+rVV10": {"on_each_member's_sign": {"agree": 3, "disagree": 0}, "on_each_pair's_order": {"agree": 0, "disagree": 0, "too_close_to_tell": 3}, "mean_difference": 0.00833, "mean_absolute_difference_as_percent_of_the_mean_size": 0.9, "mean_absolute_difference_in_changes_between_members_as_percent_of_their_mean_size": null}, "HSE06 against r²SCAN+rVV10": {"on_each_member's_sign": {"agree": 3, "disagree": 0}, "on_each_pair's_order": {"agree": 0, "disagree": 0, "too_close_to_tell": 3}, "mean_difference": 0.004, "mean_absolute_difference_as_percent_of_the_mean_size": 0.4, "mean_absolute_difference_in_changes_between_members_as_percent_of_their_mean_size": null}}}, {"quantity": "the film's energy over the compound's usual crystal, against free HF at 0 K, in meV per cation", "methods_and_checks": ["Single points, in VASP unless another code is named, on r²SCAN+rVV10 structures that the learned potential PET-MAD searched, at 0 K with static nuclei. One-shot HSE06 is HSE06's energy and levels on r²SCAN+rVV10's orbitals, without self-consistency. It hasn't been checked against measurements. A search with twice the effort, from another seed, found a lower form, by over 0.02 J/m², in 3 of 34 films with an ending or moved ions that keep their phase. The largest gain was 0.09 J/m², or 8% of their mean surface energy. The records give the forms so found, but a film with no such start may have missed as much."], "members": [{"member": "HfO2", "note": "It lies on another cut of the crystal than the one that breaks the fewest bonds, on which it ended higher or left its phase. Like films may lie on either cut, and a difference between them can be mainly due to that. The bare film that its change counts from lies on another cut of the crystal, so that change includes rearranging the film from one cut to the other.", "r²SCAN+rVV10": -267.4, "r²SCAN": -297.5, "PBEsol": -253.4, "LDA": -313.6, "one-shot HSE06": -265.7, "HSE06": -266.9}, {"member": "ZrO2", "note": "It lies on another cut of the crystal than the one that breaks the fewest bonds, on which it ended higher or left its phase. Like films may lie on either cut, and a difference between them can be mainly due to that. The bare film that its change counts from lies on another cut of the crystal, so that change includes rearranging the film from one cut to the other.", "r²SCAN+rVV10": -269.7, "r²SCAN": -297.1, "PBEsol": -252.1, "LDA": -310.8, "one-shot HSE06": -266.9, "HSE06": -268.1}, {"member": "Hf0.5Zr0.5O2", "note": "It lies on another cut of the crystal than the one that breaks the fewest bonds, on which it ended higher or left its phase. Like films may lie on either cut, and a difference between them can be mainly due to that. The bare film that its change counts from lies on another cut of the crystal, so that change includes rearranging the film from one cut to the other.", "r²SCAN+rVV10": -268.9, "r²SCAN": -297.5, "PBEsol": -253.1, "LDA": -312.8, "one-shot HSE06": -266.4, "HSE06": -267.6}], "agreement": {"margin": 3.0, "all methods": {"on_each_member's_sign": {"agree": 3, "disagree": 0}, "on_each_pair's_order": {"agree": 0, "disagree": 0, "too_close_to_tell": 3}}, "r²SCAN against r²SCAN+rVV10": {"on_each_member's_sign": {"agree": 3, "disagree": 0}, "on_each_pair's_order": {"agree": 0, "disagree": 0, "too_close_to_tell": 3}, "mean_difference": -28.7, "mean_absolute_difference_as_percent_of_the_mean_size": 10.7, "mean_absolute_difference_in_changes_between_members_as_percent_of_their_mean_size": null}, "PBEsol against r²SCAN+rVV10": {"on_each_member's_sign": {"agree": 3, "disagree": 0}, "on_each_pair's_order": {"agree": 0, "disagree": 0, "too_close_to_tell": 3}, "mean_difference": 15.8, "mean_absolute_difference_as_percent_of_the_mean_size": 5.9, "mean_absolute_difference_in_changes_between_members_as_percent_of_their_mean_size": null}, "LDA against r²SCAN+rVV10": {"on_each_member's_sign": {"agree": 3, "disagree": 0}, "on_each_pair's_order": {"agree": 0, "disagree": 0, "too_close_to_tell": 3}, "mean_difference": -43.7, "mean_absolute_difference_as_percent_of_the_mean_size": 16.3, "mean_absolute_difference_in_changes_between_members_as_percent_of_their_mean_size": null}, "one-shot HSE06 against r²SCAN+rVV10": {"on_each_member's_sign": {"agree": 3, "disagree": 0}, "on_each_pair's_order": {"agree": 0, "disagree": 0, "too_close_to_tell": 3}, "mean_difference": 2.33, "mean_absolute_difference_as_percent_of_the_mean_size": 0.9, "mean_absolute_difference_in_changes_between_members_as_percent_of_their_mean_size": null}, "HSE06 against r²SCAN+rVV10": {"on_each_member's_sign": {"agree": 3, "disagree": 0}, "on_each_pair's_order": {"agree": 0, "disagree": 0, "too_close_to_tell": 3}, "mean_difference": 1.13, "mean_absolute_difference_as_percent_of_the_mean_size": 0.4, "mean_absolute_difference_in_changes_between_members_as_percent_of_their_mean_size": null}}}, {"quantity": "the film's gap, in eV", "methods_and_checks": ["Single points, in VASP unless another code is named, on r²SCAN+rVV10 structures that the learned potential PET-MAD searched, at 0 K with static nuclei. One-shot HSE06 is HSE06's energy and levels on r²SCAN+rVV10's orbitals, without self-consistency. The crystals' ionisation energies in HSE06, one-shot or self-consistent, against 9 from photoemission on oxides and GaN: 7% off on average (our mark is 10%), and 3 are too large in size; the changes between them are 71% off (mark 50%), and 24 of 27 go the right way. This missed our marks. A search with twice the effort, from another seed, found a lower form, by over 0.02 J/m², in 3 of 34 films with an ending or moved ions that keep their phase. The largest gain was 0.09 J/m², or 8% of their mean surface energy. The records give the forms so found, but a film with no such start may have missed as much. With hydrogen on the faces, the levels depend on which of several nearly tied arrangements is lowest. In 33 of our first 94 watered films with several forms, those within 0.1 eV of each other differed by over 0.5 eV in the vacuum's step, and by up to 1.9 eV, or 30% of an ionisation energy. One-shot gaps are wider than self-consistent ones by 10% in TiO2, 32% in CeO2, and within 5% of them in our other compounds that had both."], "members": [{"member": "HfO2", "note": "It lies on another cut of the crystal than the one that breaks the fewest bonds, on which it ended higher or left its phase. Like films may lie on either cut, and a difference between them can be mainly due to that. The bare film that its change counts from lies on another cut of the crystal, so that change includes rearranging the film from one cut to the other.", "r²SCAN+rVV10": 4.63, "one-shot HSE06": 5.85, "HSE06": 5.75}, {"member": "ZrO2", "note": "It lies on another cut of the crystal than the one that breaks the fewest bonds, on which it ended higher or left its phase. Like films may lie on either cut, and a difference between them can be mainly due to that. The bare film that its change counts from lies on another cut of the crystal, so that change includes rearranging the film from one cut to the other.", "r²SCAN+rVV10": 4.2, "one-shot HSE06": 5.39, "HSE06": 5.3}, {"member": "Hf0.5Zr0.5O2", "note": "It lies on another cut of the crystal than the one that breaks the fewest bonds, on which it ended higher or left its phase. Like films may lie on either cut, and a difference between them can be mainly due to that. The bare film that its change counts from lies on another cut of the crystal, so that change includes rearranging the film from one cut to the other.", "r²SCAN+rVV10": 4.32, "one-shot HSE06": 5.52, "HSE06": 5.42}], "agreement": {"margin": 0.05, "all methods": {"on_each_member's_sign": {"agree": 3, "disagree": 0}, "on_each_pair's_order": {"agree": 3, "disagree": 0}}, "one-shot HSE06 against r²SCAN+rVV10": {"on_each_member's_sign": {"agree": 3, "disagree": 0}, "on_each_pair's_order": {"agree": 3, "disagree": 0}, "mean_difference": 1.2, "mean_absolute_difference_as_percent_of_the_mean_size": 27.5, "mean_absolute_difference_in_changes_between_members_as_percent_of_their_mean_size": 7.0}, "HSE06 against r²SCAN+rVV10": {"on_each_member's_sign": {"agree": 3, "disagree": 0}, "on_each_pair's_order": {"agree": 3, "disagree": 0}, "mean_difference": 1.11, "mean_absolute_difference_as_percent_of_the_mean_size": 25.2, "mean_absolute_difference_in_changes_between_members_as_percent_of_their_mean_size": 4.7}}}, {"quantity": "the crystal's ionisation energy through the film's faces, as their mean, in eV", "methods_and_checks": ["Single points, in VASP unless another code is named, on r²SCAN+rVV10 structures that the learned potential PET-MAD searched, at 0 K with static nuclei. One-shot HSE06 is HSE06's energy and levels on r²SCAN+rVV10's orbitals, without self-consistency. The crystals' ionisation energies in HSE06, one-shot or self-consistent, against 9 from photoemission on oxides and GaN: 7% off on average (our mark is 10%), and 3 are too large in size; the changes between them are 71% off (mark 50%), and 24 of 27 go the right way. This missed our marks. A search with twice the effort, from another seed, found a lower form, by over 0.02 J/m², in 3 of 34 films with an ending or moved ions that keep their phase. The largest gain was 0.09 J/m², or 8% of their mean surface energy. The records give the forms so found, but a film with no such start may have missed as much. With hydrogen on the faces, the levels depend on which of several nearly tied arrangements is lowest. In 33 of our first 94 watered films with several forms, those within 0.1 eV of each other differed by over 0.5 eV in the vacuum's step, and by up to 1.9 eV, or 30% of an ionisation energy. One-shot gaps are wider than self-consistent ones by 10% in TiO2, 32% in CeO2, and within 5% of them in our other compounds that had both."], "members": [{"member": "HfO2", "note": "It lies on another cut of the crystal than the one that breaks the fewest bonds, on which it ended higher or left its phase. Like films may lie on either cut, and a difference between them can be mainly due to that. The bare film that its change counts from lies on another cut of the crystal, so that change includes rearranging the film from one cut to the other.", "r²SCAN+rVV10": 6.43, "one-shot HSE06": 7.17, "HSE06": 7.16}, {"member": "ZrO2", "note": "It lies on another cut of the crystal than the one that breaks the fewest bonds, on which it ended higher or left its phase. Like films may lie on either cut, and a difference between them can be mainly due to that. The bare film that its change counts from lies on another cut of the crystal, so that change includes rearranging the film from one cut to the other.", "r²SCAN+rVV10": 6.63, "one-shot HSE06": 7.36, "HSE06": 7.34}, {"member": "Hf0.5Zr0.5O2", "note": "It lies on another cut of the crystal than the one that breaks the fewest bonds, on which it ended higher or left its phase. Like films may lie on either cut, and a difference between them can be mainly due to that. The bare film that its change counts from lies on another cut of the crystal, so that change includes rearranging the film from one cut to the other.", "r²SCAN+rVV10": 6.52, "one-shot HSE06": 7.26, "HSE06": 7.25}], "agreement": {"margin": 0.05, "all methods": {"on_each_member's_sign": {"agree": 3, "disagree": 0}, "on_each_pair's_order": {"agree": 3, "disagree": 0}}, "one-shot HSE06 against r²SCAN+rVV10": {"on_each_member's_sign": {"agree": 3, "disagree": 0}, "on_each_pair's_order": {"agree": 3, "disagree": 0}, "mean_difference": 0.737, "mean_absolute_difference_as_percent_of_the_mean_size": 11.3, "mean_absolute_difference_in_changes_between_members_as_percent_of_their_mean_size": 5.0}, "HSE06 against r²SCAN+rVV10": {"on_each_member's_sign": {"agree": 3, "disagree": 0}, "on_each_pair's_order": {"agree": 3, "disagree": 0}, "mean_difference": 0.723, "mean_absolute_difference_as_percent_of_the_mean_size": 11.1, "mean_absolute_difference_in_changes_between_members_as_percent_of_their_mean_size": 10.0}}}, {"quantity": "the energy of the change from the bare film, against free HF at 0 K, in eV for each (HF taken up)", "methods_and_checks": ["Single points, in VASP unless another code is named, on r²SCAN+rVV10 structures that the learned potential PET-MAD searched, at 0 K with static nuclei. One-shot HSE06 is HSE06's energy and levels on r²SCAN+rVV10's orbitals, without self-consistency. It hasn't been checked against measurements. A search with twice the effort, from another seed, found a lower form, by over 0.02 J/m², in 3 of 34 films with an ending or moved ions that keep their phase. The largest gain was 0.09 J/m², or 8% of their mean surface energy. The records give the forms so found, but a film with no such start may have missed as much."], "members": [{"member": "HfO2", "note": "It lies on another cut of the crystal than the one that breaks the fewest bonds, on which it ended higher or left its phase. Like films may lie on either cut, and a difference between them can be mainly due to that. The bare film that its change counts from lies on another cut of the crystal, so that change includes rearranging the film from one cut to the other.", "r²SCAN+rVV10": -2.672, "r²SCAN": -2.561, "PBEsol": -2.301, "LDA": -2.668, "one-shot HSE06": -2.347, "HSE06": -2.347}, {"member": "ZrO2", "note": "It lies on another cut of the crystal than the one that breaks the fewest bonds, on which it ended higher or left its phase. Like films may lie on either cut, and a difference between them can be mainly due to that. The bare film that its change counts from lies on another cut of the crystal, so that change includes rearranging the film from one cut to the other.", "r²SCAN+rVV10": -2.495, "r²SCAN": -2.387, "PBEsol": -2.136, "LDA": -2.504, "one-shot HSE06": -2.206, "HSE06": -2.208}, {"member": "Hf0.5Zr0.5O2", "note": "It lies on another cut of the crystal than the one that breaks the fewest bonds, on which it ended higher or left its phase. Like films may lie on either cut, and a difference between them can be mainly due to that. The bare film that its change counts from lies on another cut of the crystal, so that change includes rearranging the film from one cut to the other.", "r²SCAN+rVV10": -2.574, "r²SCAN": -2.465, "PBEsol": -2.212, "LDA": -2.58, "one-shot HSE06": -2.27, "HSE06": -2.271}], "agreement": {"margin": 0.03, "all methods": {"on_each_member's_sign": {"agree": 3, "disagree": 0}, "on_each_pair's_order": {"agree": 3, "disagree": 0}}, "r²SCAN against r²SCAN+rVV10": {"on_each_member's_sign": {"agree": 3, "disagree": 0}, "on_each_pair's_order": {"agree": 3, "disagree": 0}, "mean_difference": 0.109, "mean_absolute_difference_as_percent_of_the_mean_size": 4.2, "mean_absolute_difference_in_changes_between_members_as_percent_of_their_mean_size": 1.7}, "PBEsol against r²SCAN+rVV10": {"on_each_member's_sign": {"agree": 3, "disagree": 0}, "on_each_pair's_order": {"agree": 3, "disagree": 0}, "mean_difference": 0.364, "mean_absolute_difference_as_percent_of_the_mean_size": 14.1, "mean_absolute_difference_in_changes_between_members_as_percent_of_their_mean_size": 6.8}, "LDA against r²SCAN+rVV10": {"on_each_member's_sign": {"agree": 3, "disagree": 0}, "on_each_pair's_order": {"agree": 3, "disagree": 0}, "mean_difference": -0.00367, "mean_absolute_difference_as_percent_of_the_mean_size": 0.2, "mean_absolute_difference_in_changes_between_members_as_percent_of_their_mean_size": 7.3}, "one-shot HSE06 against r²SCAN+rVV10": {"on_each_member's_sign": {"agree": 3, "disagree": 0}, "on_each_pair's_order": {"agree": 3, "disagree": 0}, "mean_difference": 0.306, "mean_absolute_difference_as_percent_of_the_mean_size": 11.9, "mean_absolute_difference_in_changes_between_members_as_percent_of_their_mean_size": 20.3}, "HSE06 against r²SCAN+rVV10": {"on_each_member's_sign": {"agree": 3, "disagree": 0}, "on_each_pair's_order": {"agree": 3, "disagree": 0}, "mean_difference": 0.305, "mean_absolute_difference_as_percent_of_the_mean_size": 11.8, "mean_absolute_difference_in_changes_between_members_as_percent_of_their_mean_size": 21.5}}}, {"quantity": "the mean surface stress, in N/m", "methods_and_checks": ["Single points, in VASP unless another code is named, on r²SCAN+rVV10 structures that the learned potential PET-MAD searched, at 0 K with static nuclei. One-shot HSE06 is HSE06's energy and levels on r²SCAN+rVV10's orbitals, without self-consistency. It hasn't been checked against measurements. A search with twice the effort, from another seed, found a lower form, by over 0.02 J/m², in 3 of 34 films with an ending or moved ions that keep their phase. The largest gain was 0.09 J/m², or 8% of their mean surface energy. The records give the forms so found, but a film with no such start may have missed as much."], "members": [{"member": "HfO2", "note": "It lies on another cut of the crystal than the one that breaks the fewest bonds, on which it ended higher or left its phase. Like films may lie on either cut, and a difference between them can be mainly due to that. The bare film that its change counts from lies on another cut of the crystal, so that change includes rearranging the film from one cut to the other.", "r²SCAN+rVV10": -0.11}, {"member": "ZrO2", "note": "It lies on another cut of the crystal than the one that breaks the fewest bonds, on which it ended higher or left its phase. Like films may lie on either cut, and a difference between them can be mainly due to that. The bare film that its change counts from lies on another cut of the crystal, so that change includes rearranging the film from one cut to the other.", "r²SCAN+rVV10": 0.0}, {"member": "Hf0.5Zr0.5O2", "note": "It lies on another cut of the crystal than the one that breaks the fewest bonds, on which it ended higher or left its phase. Like films may lie on either cut, and a difference between them can be mainly due to that. The bare film that its change counts from lies on another cut of the crystal, so that change includes rearranging the film from one cut to the other.", "r²SCAN+rVV10": -0.13}]}]}